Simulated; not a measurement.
{"molecule": "CH4", "what": "The cross section and rate for the ionisation of methane by electrons, with its polarisability, in the gas", "formula": "CH4", "about": "Each species is calculated as one molecule in vacuum, in its lowest form found. Molecules are chosen to fill series, and some have never been made.", "series": ["The ions of alkanes, in the gas", "The ions of MH4, in the gas", "The ions of CH3X, in the gas", "The ions of CX4, in the gas", "The ions of CHₙ, in the gas", "The ions of CH₄₋ₙFₙ, in the gas", "The ions of CH₄₋ₙClₙ, in the gas", "The ions of CH₄₋ₙBrₙ, in the gas", "The ions of CH₄₋ₙIₙ, in the gas"], "method": {"structure": "The lowest form found of the neutral, a singlet, from starts that the learned potential OrbMol-v2 proposed. It was relaxed in ωB97X-D3(BJ), in PySCF.", "cross_section": "The binary-encounter-Bethe (BEB) model of Kim and Rudd (Phys. Rev. A 50, 3954), a formula with no fitted constant, on the binding and kinetic energies of Hartree–Fock orbitals from PySCF 2.15.1. Those are in def2-TZVP. The level with the largest share (100%) of the orbital that ωB97X-D3(BJ)'s ion lacks is moved to ωB97M-V's vertical ionisation energy, as is any that lies above that, and the others keep Hartree–Fock's energies, which are often too deep. The rates depend strongly on those levels, so they're rougher than the peak. It's the total over all the ions that a collision gives, but leaves out excitation followed by autoionisation. Orbitals of like energies are listed together.", "on_G₀W₀'s_levels": "The same sum, on ωB97X-D3(BJ)'s orbitals in that basis, with their binding energies from PySCF's G₀W₀ (density-fitted, by analytic continuation), and with no level moved. Each estimates a band of the photoelectron spectrum, without spin–orbit coupling, though beyond about 20 eV a real band often breaks up into satellites. Levels that DFT puts deeper than 40 eV only keep DFT's energies, and are marked so. A level's make-up is Löwdin's, in the free atoms' orbitals.", "dipole_and_polarisability": "ωB97M-V without its VV10 term, in PySCF, with all electrons in x2c-TZVPPall and diffuse functions. The polarisability is the electronic part alone, from the dipole in small static fields."}, "checks_against_measurements": ["On 13 measured peak cross sections of main-group molecules (etchants, CO2 and halides of Si, Ga, Ge and Sn), BEB on Hartree–Fock's levels is off by a mean of 1.54 Å² (20.6%), and it misses the limits that were set beforehand (20% in values, 50% in their differences, and 85% of those with the right sign). Its mean signed error is -9.8%, and its largest is 3.71 Å². Its differences between related molecules are 38% off, and 10 of the 11 that are clearly not zero have the right sign. On those 13, BEB on G₀W₀'s levels is off by 22.7%, and misses the limits too. On 7 more (alcohols, oxides of nitrogen and C2H2), which are too few to judge, the two are off by 12.5% and 20.6%, or 16.1% and 19.5% with a rough value for SiMe4.", "The rates, and the cross sections away from the peak, aren't checked.", "On 240 measured photoelectron bands up to 20 eV, of 50 small closed-shell molecules with no metal (matched in order), G₀W₀ is off by a mean of 0.24 eV (1.6%) and at most 1.0 eV, which passes the limit of 3% that was set beforehand. On 58 measured first bands of closed shells, many with heavy atoms, G₀W₀ is off by a mean of 0.15 eV (1.3%) and at most 0.5 eV, which passes the limit of 3% that was set beforehand. Radicals' aren't checked.", "On 16 measured polarisabilities (of hydrides, halides, three metallocenes and OsO4), ωB97M-V is off by a mean of 0.31 Å³ (3.6%), which passes the limit of 6% that was set beforehand, as do its trends. Its mean signed error is -2.2%, and its largest is 0.93 Å³. Its differences between related molecules are 11% off, and 23 of the 23 that are clearly not zero have the right sign."], "vertical_ionisation_energy_eV": {"ωB97M-V": 14.16, "PBE0-D3(BJ)": 14.07, "r²SCAN-D4": 13.98, "B2GP-PLYP-D3(BJ)": 14.24, "CCSD(T)": 14.37}, "Hartree–Fock_orbitals_[binding_eV,kinetic_eV,electrons]": [[14.8, 25.8, 6, "moved to the ionisation energy"], [25.6, 33.0, 2], [305.0, 435.9, 2]], "BEB_cross_section_Å²": {"15 eV": 0.157, "20 eV": 1.08, "30 eV": 2.34, "50 eV": 3.36, "70 eV": 3.57, "100 eV": 3.46, "200 eV": 2.71, "500 eV": 1.57, "1000 eV": 0.944}, "its_peak": {"eV": 73, "Å²": 3.57}, "BEB_rate_coefficient_for_Maxwellian_electrons_m³_per_s": {"kT = 2 eV": {"value": 2.7e-17, "with_the_methods'_highest_and_lowest_ionisation_energies": [2.3e-17, 3e-17]}, "kT = 3 eV": {"value": 3.7e-16, "with_the_methods'_highest_and_lowest_ionisation_energies": [3.4e-16, 4e-16]}, "kT = 5 eV": {"value": 3.5e-15, "with_the_methods'_highest_and_lowest_ionisation_energies": [3.2e-15, 3.6e-15]}, "kT = 10 eV": {"value": 2.2e-14, "with_the_methods'_highest_and_lowest_ionisation_energies": [2.1e-14, 2.3e-14]}}, "on_G₀W₀'s_levels": {"G₀W₀_levels_[binding_eV,kinetic_eV,electrons,make-up]": [[14.4, 26.3, 6, "58% C 2p, 38% H 1s"], [23.2, 33.9, 2, "51% C 2s, 47% H 1s"], [279.0, 435.4, 2, "99% C 1s", "DFT's"]], "BEB_cross_section_Å²": {"15 eV": 0.103, "20 eV": 0.987, "30 eV": 2.27, "50 eV": 3.31, "70 eV": 3.53, "100 eV": 3.43, "200 eV": 2.7, "500 eV": 1.56, "1000 eV": 0.944}, "its_peak": {"eV": 74, "Å²": 3.53}, "BEB_rate_coefficient_for_Maxwellian_electrons_m³_per_s": {"kT = 2 eV": 2.3e-17, "kT = 3 eV": 3.3e-16, "kT = 5 eV": 3.2e-15, "kT = 10 eV": 2.1e-14}, "agreement": "Its first level, at 14.41 eV, is 2% above ωB97M-V's vertical ionisation energy. Its peak is 1% below that on Hartree–Fock's levels, and its rate at kT = 3 eV is 11% below theirs."}, "in_ωB97M-V": {"dipole_moment_D": 0.0, "mean_polarisability_Å³": 2.5}, "atoms_in_ωB97X-D3(BJ)_Å": "C 0.000 0.000 0.000; H 1.073 0.178 -0.076; H -0.387 -0.312 -0.971; H -0.500 0.918 0.312; H -0.187 -0.784 0.735", "run_times": ["ωB97X-D3(BJ) relaxations of a neutral species, with its vibrations, and its single points in four functionals and with spin–orbit coupling, and its ions at that structure, its Hartree–Fock orbitals and its dipole in small fields, in PySCF (5 atoms): 28 s on 4 vCPUs (AMD EPYC).", "ωB97X-D3(BJ) single points of a neutral and its cation, with the neutral's Hartree–Fock orbitals and G0W0 levels, in PySCF (5 atoms): 7 s on 4 vCPUs (AMD EPYC)."]}